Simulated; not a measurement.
{"fragment": "SiN(CH3)2", "formula": "SiC2H6N", "face": "TiSi(210)", "about": "Part of a network of reactions for the thermal atomic layer deposition of TiSi on itself. The slab was cut from the crystal at rev-vdW-DF2's lattice (a = 6.520, b = 3.632, c = 4.994 Å), and is 8.2 Å thick, with its lowest 56% of atoms held and Si outermost. In rev-vdW-DF2 it had the lowest surface energy of 38 endings of 9 low-index faces that aren't polar, each in its smallest cell, at chemical potentials midway between those of the film's equilibria with its two neighbouring solids. In rev-vdW-DF2's tests of this slab with Cl, CO and an adatom, a finer k-mesh than the energies' moved an energy of adsorption by up to 0.005 eV (0.3%), a wider cell (where the site was the same) by 0.006 eV (0.4%), and more held layers by 0.03 eV (1.6%), where the percentages are of those energies' mean size.", "method": "Plane-wave PAW DFT. rev-vdW-DF2 made the structures and vibrations, from starts that learned potentials proposed, and r²SCAN+rVV10, optB88-vdW and RPBE are single points on those structures. optB88-vdW is close kin to rev-vdW-DF2, so their agreement shows little, and RPBE has no dispersion, so it binds large fragments too weakly. A star marks what is adsorbed. Each fragment is alone in its cell on a clean face, where a film that grows is crowded and rough. Energies are electronic, with no zero-point energy unless they say so. The slab is Ti32Si32, with its lowest 36 atoms held, in a cell of 0.97 nm² by 25 Å, with a dipole correction. Its k-mesh is 2×2 shifted for structures and 3×3 shifted for energies, which are extrapolated from a Gaussian smearing of 0.2 eV. Each energy had a search for lower electronic states. rev-vdW-DF2's also tested for a magnet, and the other methods have spin only where it found one. Free molecules and solids were relaxed in rev-vdW-DF2 too, in cells and meshes of their own, and each method has one cutoff for them and the slab. Atoms count as bonded within 1.22 times the sum of their covalent radii plus 0.1 Å, and hollows of different stacking aren't told apart. Wavenumbers are with the slab held still, so by the reduced mass the stretch of a bond to one of its atoms is too low, by up to about half where that atom is much the lighter.", "search": "The learned potential PET-MAD relaxed 112 starts, which were made by docking it at random sites. It then tried 64 changes to the lowest. Another learned potential relaxed 144 more starts. DFT relaxed 4 of the proposed structures.", "known_errors": ["Against 9 binding energies of H, O and small molecules on Ru, Rh and Ir, derived from measurements, the mean absolute error was 0.33 eV (29% of the mean size) in rev-vdW-DF2, 0.49 (43%) in r²SCAN+rVV10, 0.33 (29%) in optB88-vdW and 0.29 (25%) in RPBE. In rev-vdW-DF2, all of them were too strong. RPBE's error is mostly that of NH₃ and two alkanes, which it binds too weakly or not at all. In rev-vdW-DF2, 7 differences between them of over 0.2 eV (0.61 on average) were 25% off, and 100% had the right sign. So rev-vdW-DF2 missed our pass mark (0.2 eV and 25%, with differences under 50% off and 85% right in sign). Trends between faces are barely tested. No measured case had a halogen, a precursor or a large ligand, or was on Mo or a compound.", "A random 75 early fragments were searched again, about three times as hard and from another seed. In rev-vdW-DF2 that found a state over 0.1 eV lower (3% of a mean formation energy) in 6 of them, by at most 0.8 eV. The larger ones among them had had about 50 to 65 starts on PET-MAD, where later ones have 112."], "formation_energy_eV": {"reaction": "2 CH4(g) + NH3(g) + SiH4(g) → SiN(CH3)2* + 4.5 H2(g)", "rev-vdW-DF2": 0.7, "r²SCAN+rVV10": 1.08, "optB88-vdW": 0.72, "RPBE": 2.17, "range": "1.47 eV, 126% of their mean size (0.38 eV without RPBE)", "signs": "agree"}, "in_rev-vdW-DF2": {"bonded": "N to 1 Ti; Si to 1 Si and 2 Ti", "bonds_to_the_slab_Å": {"N5–Ti(s)": [2.19], "Si10–Si(s)": [2.4], "Si10–Ti(s)": [2.58, 2.72]}, "own_bonds_Å": {"C1–N5": 1.48, "N5–C6": 1.48, "N5–Si10": 1.86}, "bader_charge_e": -0.33, "bader_charges_e": {"C1": 0.29, "N5": -1.38, "C6": 0.29, "Si10": 0.4}, "work_function_eV": {"clean": 4.59, "with_it": 4.04}, "d_band_centre_of_the_bonded_atoms_when_clean_eV": 1.05, "largest_move_of_a_slab_atom_Å": 0.17, "wavenumbers_cm-1": "88 116 125 182 204 230 250 252 314 346 429 548 901 1008 1071 1095 1125 1204 1381 1407 1422 1427 1439 1442 2901 2903 2965 2969 3017 3026", "poses_and_their_eV_above_it_on_the_structures_mesh": [["N to 1 Ti; Si to 1 Si and 2 Ti", 0.0], ["N to 1 Ti; Si to 1 Si and 2 Ti", 0.13], ["N to 1 Ti; Si to 1 Si and 3 Ti", 0.29], ["Si to 2 Si and 2 Ti", 0.55]], "structure_Å": "C1 0.00 0.00 2.62; H2 0.18 0.31 3.66; H3 -0.59 -0.93 2.62; H4 -0.58 0.78 2.11; N5 1.29 -0.23 1.92; C6 2.07 -1.22 2.70; H7 1.51 -2.17 2.75; H8 3.04 -1.41 2.23; H9 2.23 -0.85 3.73; Si10 2.14 1.37 1.49; Ti(s) 1.33 -0.56 -0.25; Ti(s) 1.96 2.54 -0.80; Si(s) 3.77 0.40 0.02"}, "run_times": ["a search for a fragment's poses with the learned potential PET-MAD (74 atoms): 311 s on 16 vCPUs (AMD EPYC).", "relaxations with a learned potential, and not DFT (74 atoms): 23 s on one shared H100.", "rev-vdW-DF2 relaxation of a slab, 5 runs (64 to 74 atoms): 52 to 192 s each on 16 vCPUs (AMD EPYC, Intel Xeon).", "rev-vdW-DF2 single point on a slab, with a search for lower electronic states, 3 runs (64 to 74 atoms): 60 to 376 s each on 16 vCPUs (AMD EPYC, Intel Xeon).", "r²SCAN+rVV10 single point on a slab, with a search for lower electronic states, 2 runs (64 to 74 atoms): 88 to 346 s each on 16 vCPUs (AMD EPYC, Intel Xeon).", "optB88-vdW single point on a slab, with a search for lower electronic states, 2 runs (64 to 74 atoms): 28 to 72 s each on 16 vCPUs (AMD EPYC, Intel Xeon).", "RPBE single point on a slab, with a search for lower electronic states, 2 runs (64 to 74 atoms): 32 to 36 s each on 16 vCPUs (AMD EPYC, Intel Xeon).", "rev-vdW-DF2 force constants of an adsorbate by finite differences in the DFT code, 2 runs (74 atoms): 250 to 298 s each on 16 vCPUs (AMD EPYC)."]}